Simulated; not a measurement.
{"formula": "C8H12Cl3N5Os", "space_group": "C2/c", "property": "band gap", "method": {"name": "HSE06, without phonons or spin–orbit coupling, but for the values that name the coupling", "program": "dft", "known_error": ""}, "notes": ["If this gap lies between the filled and the empty d levels of Os, excitations within that shell can absorb light far below it.", "HSE06's band edges were sought on its k-mesh, at points where the ground state's bands lie at or near their edges, and where its own levels pointed to a narrower gap. So a place that symmetry doesn't fix is usually taken from those bands, and is only rough.", "The change that spin–orbit coupling makes to the gap is from HSE06 made self-consistent with it.", "Coordinates of k are in the reciprocal axes of the conventional cell."], "structure": {"cell": {"a": 9.885, "b": 15.028, "c": 8.66, "beta": 96.46}, "sites": [["Os", "4e", 0, 0.1751, 0.25], ["C", "8f", 0.1146, 0.3451, 0.9228], ["C", "8f", 0.1556, 0.4617, 0.1472], ["C", "8f", 0.1936, 0.4021, 0.0227], ["C", "8f", 0.2021, 0.3095, 0.8241], ["N", "4e", 0, 0.2838, 0.25], ["N", "8f", 0.1721, 0.1581, 0.1381], ["N", "8f", 0.1792, 0.1029, 0.0165], ["H", "8f", 0.0077, 0.3317, 0.9239], ["H", "8f", 0.0452, 0.4659, 0.1397], ["H", "8f", 0.0952, 0.0699, 0.9662], ["H", "8f", 0.1833, 0.2632, 0.7287], ["H", "8f", 0.1943, 0.4368, 0.2624], ["H", "8f", 0.198, 0.4719, 0.6353], ["Cl", "4e", 0, 0.0026, 0.25], ["Cl", "8f", 0.1348, 0.154, 0.4896]], "relaxed_in": "r²SCAN+rVV10", "starting_structure": "a measured one from the Crystallography Open Database"}, "values": {"band_gap_eV": 3.29, "gap_type": "indirect", "valence_top_at": "near k = (0.55, 0.08, −0.31)", "conduction_bottom_at": "Γ", "least_direct_gap_eV": 3.32, "least_direct_gap_at": "near k = (0.67, 0, −0.33)", "band_gap_with_spin_orbit_eV": 3.26, "gap_type_with_spin_orbit": "direct, or nearly so", "least_direct_gap_with_spin_orbit_eV": 3.26}, "ground_state": {"method": "r²SCAN+rVV10", "program": "dft", "energy_above_hull_meV_per_atom": 285, "band_gap_eV": 2.17, "band_gap_with_spin_orbit_eV": 2.12, "magnetic_order": "none"}, "notes_on_the_results": {"notes": ["The remaining notes are on the crystal's structure and ground state.", "Its volume ends 6% smaller than in the measured structure from which it began. The calculation leaves out thermal and zero-point expansion."]}, "run_times": {"this_property": ["HSE06 single point with band energies (58 atoms, 3×3×3 k-mesh, bands at 7 k-points): 62 s on 32 vCPUs (Intel Xeon).", "HSE06 single point with band energies (58 atoms, 8 k-points, bands at 2 k-points): 45 s on 16 vCPUs (Intel Xeon).", "HSE06+SOC single point with band energies (58 atoms, 8 k-points, bands at 2 k-points): 4.3 min on 32 vCPUs (Intel Xeon).", "Together these used 3.0 vCPU-hours."]}}